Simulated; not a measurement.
{"formula": "Sr3GaN3", "space_group": "P6_3/m", "property": "elastic stiffness", "method": {"name": "r²SCAN, from the stresses under strains of about 1% with the atoms relaxed, at 0 K", "program": "dft", "known_error": "In our tests of r²SCAN on semiconductors and insulators without moments, the bulk modulus was typically 6% from the measured one (167 crystals), and the shear modulus 4%, mostly too high (57)."}, "notes": ["The constants are the independent ones, in Voigt's notation, with x along a and y in the plane of a and b.", "The first three moduli are a polycrystal's, as Hill's means of Reuss's and Voigt's bounds, and they give the sound speeds and the Debye temperature. The hydrostatic bulk modulus is a single crystal's, in the limit of zero pressure. The minimum conductivity is Cahill's estimate of what vibrations alone would carry in the same solid fully disordered, at high temperature, and isn't the crystal's.", "An elastically stable crystal can still have unstable vibrations."], "structure": {"cell": {"a": 7.569, "c": 5.408}, "sites": [["Sr", "6h", 0.358, 0.072, 0.25], ["Ga", "2c", "1/3", "2/3", 0.25], ["N", "6h", 0.0956, 0.693, 0.25]], "relaxed_in": "r²SCAN", "starting_structure": "a measured one from the Crystallography Open Database"}, "values": {"bulk_modulus_GPa": 67.4, "shear_modulus_GPa": 41.2, "young_modulus_GPa": 103, "poisson_ratio": 0.25, "elastically_stable": true, "elastic_constants_GPa": {"C11": 120, "C12": 32.3, "C13": 42.8, "C33": 133, "C44": 38.6}, "density_g_per_cm3": 4.64, "hydrostatic_bulk_modulus_GPa": 67.2, "bulk_modulus_bounds_GPa": [67.2, 67.7], "shear_modulus_bounds_GPa": [41.1, 41.3], "universal_anisotropy_index": 0.03, "bulk_over_shear_modulus": 1.64, "young_moduli_along_x_y_z_GPa": [103, 103, 109], "linear_compressibilities_along_x_y_z_per_TPa": [5.43, 5.43, 4.02], "longitudinal_sound_speed_km_per_s": 5.14, "transverse_sound_speed_km_per_s": 2.98, "mean_sound_speed_km_per_s": 3.31, "debye_temperature_K": 368, "minimum_lattice_thermal_conductivity_W_per_m_K": 0.86}, "measured": ["Measured: density 4.616 g/cm³ (hexagonal, 235 K, X-ray density).", "Measured: density 4.616 g/cm³ (hexagonal, 235 K, calculated from X-ray cell)."], "ground_state": {"method": "r²SCAN", "program": "dft", "energy_above_hull_meV_per_atom": 0, "magnetic_order": "none"}, "notes_on_the_results": {"notes": ["The remaining notes are on the crystal's structure and ground state.", "At its size, the gap in r²SCAN is typically 20 to 40% too narrow, by our tests, and can be under half the real one."]}, "run_times": {"this_property": ["r²SCAN relaxation in a fixed cell for the elastic constants, 5 runs (14 atoms, 288 k-points): from 10 s (1 step) to 2.7 min (5 steps) on 16 vCPUs, summing to 6.5 min."]}}